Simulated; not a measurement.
{"formula": "Na2ZnF5", "space_group": "Immm", "property": "electric field gradients and quadrupole couplings", "method": {"name": "r²SCAN", "program": "dft", "known_error": "In our tests on 74 crystals, none a known magnet or with a U, 83 quadrupole couplings lay typically 10% from the measured ones, but small ones can be far off, and in four salts with nearly degenerate d orbitals Fe's Mössbauer splittings were mostly 1.6 to 3 times too large."}, "notes": ["The gradients are for atoms at rest. Vzz is the tensor's principal value of largest size. A coupling is the size of eQVzz/h, for the isotope's tabulated quadrupole moment Q (Stone, IAEA, INDC(NDS)-0833, 2021). A site's number counts its element's sites in the structure's order.", "The gradients are those of the magnetic state, whose order, uneven filling of the orbitals or slight distortion can give a site a gradient or an asymmetry that the structure's symmetry forbids. Where it makes a site's atoms differ, the largest is given. An NQR line leaves out the hyperfine field of that order, which would split it.", "The remaining notes are on the crystal's structure and ground state.", "Without a U, r²SCAN can turn an insulating oxide or halide with moments into a metal.", "r²SCAN can give a metal moments that are too large, or that the real one lacks, and can choose the wrong order."], "caution": "Some of these results are doubtful; see the notes after them.", "structure": {"cell": {"a": 3.841, "b": 5.293, "c": 10.201}, "sites": [["Na", "4i", 0, 0, 0.3227], ["Zn", "2a", 0, 0, 0], ["F", "2b", 0, 0.5, 0.5], ["F", "8l", 0, 0.2504, 0.1358]], "relaxed_in": "r²SCAN", "starting_structure": "a calculated one from the Alexandria database"}, "values": {"sites": {"Na": {"Vzz_1e21_V_per_m2": 0.71, "asymmetry": 0.73, "Vzz_axis": "along c", "isotope": "23Na", "quadrupole_coupling_size_MHz": 1.78, "highest_NQR_line_MHz": 0.968}, "Zn": {"Vzz_1e21_V_per_m2": -1.34, "asymmetry": 0.38, "isotope": "67Zn", "quadrupole_coupling_size_MHz": 3.97, "highest_NQR_line_MHz": 1.16}, "F1": {"Vzz_1e21_V_per_m2": 17.4, "asymmetry": 0.07}, "F2": {"Vzz_1e21_V_per_m2": 13.4, "asymmetry": 0.08}}}, "ground_state": {"method": "r²SCAN", "program": "dft", "energy_above_hull_meV_per_atom": 19, "magnetic_order": "ferromagnetic", "kind_of_order_is_decided_in_this_method": false}, "notes_on_the_results": {"notes": ["At Zn, F1 and F2, a coarser mesh of k-points may change the gradient by up to a quarter, or by 0.04 × 10²¹ V/m² where it is small.", "The remaining notes are on the crystal's structure and ground state.", "The magnetic order is undecided, since the lowest states are too close to rank with confidence."]}, "run_times": {"this_property": ["r²SCAN single point with electric field gradients, 2 runs (8 atoms, spin-polarised): 37 s (3,840 k-points) and 39 s (2,000 k-points) on 16 vCPUs."]}}